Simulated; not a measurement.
{"formula": "CuGa2S4", "space_group": "P-42m", "property": "relaxed structure and formation energy", "method": {"name": "r²SCAN", "program": "dft", "known_error": "On compounds other than oxides and halides in our tests, it missed measured formation enthalpies by 0.06 eV per atom and volumes by 1.6% on average. Its competing phases and elements may have used one too. Put on one zero, their energies agreed within 0.13 meV per atom in nine of ten, but about one magnetic run in fifty ended in another state."}, "notes": ["A learned potential took the relaxation's first steps, and DFT finished it. No distortion of lower symmetry was looked for, except any that an order of spins or orbitals brings, so the crystal may be unstable against one.", "The hull is built from a list of measured and predicted phases of these elements, in the same method. Most of those were relaxed by a learned potential and then loosely by DFT, which in a few left the potential's cell as it was.", "In our tests the cohesive energies of 22 transition metals missed by 0.4 eV per atom on average, and a compound carries its elements' errors in proportion.", "The states at the Fermi level are averaged over about 0.1 eV.", "The formation energy is relative to fcc Cu, α-Ga and orthorhombic S₈.", "Our list of phases has no other structure of this formula, so none was compared."], "caution": "Some of these results are doubtful; see the notes after them.", "values": {"formation_energy_eV_per_atom": -0.634, "energy_above_hull_meV_per_atom": 65, "cohesive_energy_eV_per_atom": 3.69, "band_gap_eV": 0.0, "states_at_fermi_level_per_eV_per_atom": 0.47, "unenhanced_sommerfeld_coefficient_mJ_per_K2_per_mol_of_atoms": 1.1, "density_g_per_cm3": 3.88, "volume_Å3_per_atom": 20.28, "magnetic_order": "antiferromagnetic", "kind_of_order_is_decided_in_this_method": true, "net_moment_μB_per_formula_unit": 0.0, "dimensions_of_bonding": 3, "is_polar": false, "nearest_neighbours_Å": {"Ga–S": 2.28, "Cu–S": 2.29}, "neighbours": {"Cu": "4 S at 2.29 Å [CuS₄ tetrahedron]", "Ga": "4 S at 2.28 Å [GaS₄ tetrahedron, angles 104 to 115°]", "S": "2 Ga at 2.28 Å and 1 Cu at 2.29 Å"}, "shortest_distances_of_other_pairs_Å": {"Ga–Ga": 3.6, "Cu–Ga": 3.74}, "lowest_mixture_of_other_formulas": [{"formula": "CuGa5S8", "space_group": "C2", "share_of_atoms": 0.5, "formation_energy_eV_per_atom": -0.787, "structure_is_by_analogy": true}, {"formula": "CuGaS2", "space_group": "I-42d", "share_of_atoms": 0.429, "formation_energy_eV_per_atom": -0.712, "structure_is_from": "the Materials Project"}, {"formula": "S", "share_of_atoms": 0.071}], "energy_above_that_mixture_meV_per_atom": 65}, "structure": {"cell": {"a": 5.086, "c": 5.487}, "sites": [["Cu", "1a", 0, 0, 0], ["Ga", "2f", 0.5, 0, 0.5], ["S", "4n", 0.2578, 0.2578, 0.2439]], "relaxed_in": "r²SCAN", "before_relaxation": {"source": "a calculated one from the Alexandria database", "space_group": "P-42m", "cell": {"a": 5.116, "c": 5.551}, "sites": [["Cu", "1a", 0, 0, 0], ["Ga", "2f", 0.5, 0, 0.5], ["S", "4n", 0.2582, 0.2582, 0.2429]]}}, "notes_on_the_results": {"notes": ["Through its 4 S, Cu shares corners with 8 Ga. Through its 4 S, Ga shares corners with 4 Cu and 4 Ga (Ga–S–Ga 104°).", "DFT often gives a metal weak moments that the real one lacks, so this one's may not be real."]}, "run_times": {"relaxation_and_ground_state": ["The learned potential PET-MAD, first guess at the structure, which DFT may not use (7 atoms): 12 s on 4 vCPUs (AMD EPYC).", "r²SCAN single point, 14 runs: from 9 s (7 atoms, 250 k-points, light settings) to 30 s (7 atoms, 588 k-points, spin-polarised) on 4 vCPUs, summing to 4.3 min.", "r²SCAN single point, 3 runs (14 atoms, spin-polarised): from 14 s (128 k-points, light settings) to 21 s (294 k-points) on 16 vCPUs, summing to 50 s.", "r²SCAN relaxation (7 atoms, 256 k-points, spin-polarised, 5 steps): 13 s on 16 vCPUs (AMD EPYC).", "r²SCAN single point with band energies (14 atoms, 294 k-points, bands at 102 k-points, spin-polarised): 48 s on 16 vCPUs (AMD EPYC).", "Together these used 48 vCPU-minutes."]}}